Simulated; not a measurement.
{"property": "adsorption energy", "adsorbate": "NF3", "adsorbate_name": "nitrogen trifluoride", "adsorbate_formula": "F3N", "surface": "bare Pd(111)", "series": ["Adsorption of fluorinating gases on bare Pd(111), changing the gas", "Adsorption of the compounds MF3 on bare Pd(111), changing the central atom M", "Adsorption of NF3 on the close-packed faces of bare metals, changing the metal"], "definition": "The energy of the slab with one adsorbate, less those of the relaxed clean slab and the free adsorbate, so that a negative one means binding. It has no zero-point, thermal or spin–orbit term.", "method": "Plane-wave PAW DFT, with a dipole correction and Gaussian smearing of 0.2 eV, extrapolated to none. r²SCAN+rVV10 relaxed the slabs at a cutoff of 570 eV with a shifted 2×2 mesh, and their energies are single points with a shifted 3×3 mesh. rev-vdW-DF2 and vdW-DF2 each relaxed the lowest structure and its references again, with no search of its own (so a looser form may be lower in it) and with the slab scaled to its own lattice, at 510 eV (570 for vdW-DF2). The free adsorbate is in a box, at Γ with 0.01 eV of smearing. The DFT code's cutoffs are the middle of a smooth edge, and its single points have its search for lower electronic states. The slab's runs have no spin, though r²SCAN+rVV10 would lower the clean one's free energy at this smearing by 0.43 eV by making it magnetic, which is probably an artefact.", "slab": "The slab was cut from the bulk crystal, with 4 atomic layers. The lowest 2 are held at the bulk's places. Its cell has 64 Pd, and one adsorbate on one side, which is 0.95 per nm².", "search": "The learned potential PET-MAD with D3 and another learned potential proposed poses from 208 starts and 48 further moves. DFT took a few steps in 12 trials, and went on to relax 5. The search was for the whole molecule, and didn't look for its reactions, whose products may lie much lower. Starts were put in contact, so a barrier may lie between the gas and a structure here.", "known_errors": "Against 16 measured energies of NH₃ and small organic molecules on Cu, Ag, Au and Pt, r²SCAN+rVV10 failed our check. It missed them by 0.22 eV on average (31% of their mean), always binding too strongly, and changes between like cases by 0.22 eV (42%). The other methods' errors in the energies were 11% in rev-vdW-DF2, 34% in vdW-DF2 and 55% in RPBE (4 cases). None of those adsorbates had F. Against the RPA on its own structures, on Cu, Ru, Mo and TiN, r²SCAN+rVV10 bound molecules more strongly by 0.42 eV on average (44%, in 38 cases), and atoms and radicals by 0.45 eV (12%, in 17). rev-vdW-DF2 did so by 21% and 13%. In 70 random cases, two searches that were at least as thorough as this one differed by over 0.05 eV in five (by up to 1.2 eV, or about 50%), and in a sixth only one of them found a minimum with the molecule whole. So a lower structure is missed in a few per cent or more. In 25 cases, 1.3 to 2 times the area moved the energy by 0.02 eV on average (1%), and 0.19 at most. On ten metallic faces two more held layers moved CO's and O's energies by 0.06 eV on average (2%), and by 0.13 at most.", "adsorption_energy_eV": {"r²SCAN+rVV10": -0.42, "rev-vdW-DF2": -0.25, "vdW-DF2": -0.22}, "agreement": "The 3 functionals agree on the sign. They span 0.20 eV, or 48% of r²SCAN+rVV10's value.", "lower_product_from_another_start": {"about": "So in r²SCAN+rVV10 the whole adsorbate is at best metastable. The barrier to this wasn't calculated and may be high, and other products may lie lower.", "binding": "It is split into F2N (bonded to the surface's Pd) and F (bonded to the surface's Pd). Within the adsorbate 1 F–N bond opened.", "energy_from_the_same_zero_eV": {"r²SCAN+rVV10": -1.91, "rev-vdW-DF2": -1.52, "vdW-DF2": -1.8}}, "in_r²SCAN+rVV10": {"geometry": {"about": "A bond here is a distance within 0.4 Å of the sum of two covalent radii, or 0.3 Å with H.", "binding": "Its N is bonded to 1 Pd of the surface.", "bonds_to_the_surface": {"adsorbate N (which had bonds to 3 F) to surface Pd": {"ang": [2.24], "bond_index_ICOBI": [0.21]}}, "height_of_its_lowest_N_over_the_outermost_Pd_ang": 2.31, "its_most_changed_bonds_free_and_adsorbed_ang": {"F–N": [[1.381, 1.385], [1.381, 1.385], [1.381, 1.385]]}, "angles_free_and_adsorbed_deg": {"at its bonded N": [[101.6, 101.6, 101.6], [101.8, 101.8, 101.8]]}, "largest_move_in_the_slab_but_for_H_ang": {"Pd": 0.07}, "shortest_distance_to_its_periodic_images_ang": 9.07}, "parts_of_the_energy_eV": {"straining_the_slab": 0.02, "straining_the_adsorbate": 0.0, "joining_the_two_in_those_shapes": -0.44}, "rVV10's_term_within_the_whole_eV": -0.24, "bader_charges_e": {"net_on_the_adsorbate's_atoms": -0.05, "at_its_closest_bonds_before_and_after": {"adsorbate N (which had bonds to 3 F)": [0.88, 0.8], "surface Pd": [-0.03, 0.06]}}, "dipole_of_the_free_adsorbate_debye": 0.22, "work_function_clean_and_covered_eV": [5.33, 5.12], "d_band_centre_of_the_clean_site_from_the_fermi_level_eV": {"Pd": -1.82}, "vibrations": {"about": "Harmonic and unscaled. The slab is fixed. Modes against the surface are rough, and those under 100 cm⁻¹ aren't listed.", "free_per_cm": [1048, 856, 853, 647, 484, 484], "adsorbed_per_cm": [905, 797, 796, 627, 468, 468, 140, 139], "change_of_zero_point_energy_on_adsorption_eV": 0.01}, "structure": {"about": "In Å, from the slab's nearest atom, with z along the outward normal.", "cell_ang": [[11.004, 0.0, 0.0], [-5.502, 9.529, 0.0], [0.0, 0.0, 24.0]], "adsorbate": ["N 0.00 0.00 2.24", "F -1.24 0.15 2.85", "F 0.49 -1.13 2.86", "F 0.74 1.00 2.85"], "nearest_atoms_of_the_slab": ["Pd 0.00 0.00 0.00", "Pd 1.39 2.40 -0.08", "Pd -2.77 0.00 -0.08", "Pd 1.39 -2.40 -0.08", "Pd -1.38 2.40 -0.08", "Pd 2.77 0.00 -0.08", "Pd -1.39 -2.40 -0.08", "Pd -4.13 2.38 -0.07", "Pd 4.13 2.38 -0.07", "Pd 0.00 -4.77 -0.07"]}}, "as_the_other_functionals_relaxed_it": {"rev-vdW-DF2": {"lattice_longer_by_percent": 0.6, "bond_from_its_N_to_Pd_ang": 2.26}, "vdW-DF2": {"lattice_longer_by_percent": 5.1, "binding": "Its N is near enough to the surface's Pd for a long or partial bond.", "distance_from_its_N_to_Pd_ang": 2.55}}, "orbital_levels_from_the_vacuum_eV": {"about": "An empty level within 1.2 eV of the vacuum is left out.", "r²SCAN+rVV10": {"free_adsorbate": {"highest_filled": -9.03}}}, "runs_below": "They are those on the slab with its adsorbate, and any that ran out of memory. The references' had like inputs, and are left out with their warnings. The first steps were stopped after six on purpose, which the DFT code can call a failure.", "run_times": ["relaxations with a learned potential, and not DFT (68 atoms): 17 s on one shared H100.", "search for poses with the learned potential PET-MAD-S 1.6.0 and D3 (68 atoms): 859 s on 16 vCPUs (AMD EPYC).", "r²SCAN+rVV10 first steps from several poses in the DFT code, 4 runs (68 atoms): 643 to 1,270 s each on 8 vCPUs (Intel Xeon).", "r²SCAN+rVV10 relaxation, 4 runs (68 atoms): 133 to 429 s each on 8 vCPUs (AMD EPYC, Intel Xeon).", "r²SCAN+rVV10 forces at displaced structures, for vibrations, in the DFT code (68 atoms): 1,515 s on 8 vCPUs (Intel Xeon).", "r²SCAN+rVV10 single point, 3 runs (68 atoms): 562 to 2,364 s each on 8 vCPUs (Intel Xeon).", "rev-vdW-DF2 relaxation, 2 runs (68 atoms): 128 to 200 s each on 8 vCPUs (Intel Xeon).", "rev-vdW-DF2 single point, 2 runs (68 atoms): 90 to 109 s each on 8 vCPUs (AMD EPYC, Intel Xeon).", "vdW-DF2 relaxation, 2 runs (68 atoms): 227 to 352 s each on 8 vCPUs (Intel Xeon).", "vdW-DF2 single point, 2 runs (68 atoms): 100 to 132 s each on 8 vCPUs (AMD EPYC, Intel Xeon)."]}